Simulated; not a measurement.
{"formula": "SrSiO3", "space_group": "P-1", "property": "Seebeck coefficient against doping and temperature", "of": {"carriers": "holes"}, "method": {"name": "Boltzmann equation at a constant relaxation time, on HSE06's bands with spin–orbit coupling, as our own script fitted them to its levels and r²SCAN's", "program": "The DFT code and BoltzTraP2 26.3.1", "known_error": "In our only tests with gaps over 1 eV in r²SCAN, on three oxides and TiCoSb, whose gaps reach 2.2 eV, it fell short of all 14 measured coefficients, typically by a third. Our checks add no k-points between the lines that a note describes, so a value can occasionally be off by several times what they show, above all where many bands cross near an edge, as in a supercell."}, "notes": ["Each mass is that of one parabolic band with as many holes and the same conductivity or Seebeck coefficient.", "While one sign of carrier conducts, the coefficient depends on how the relaxation time changes with energy, and not on its length. The second set of values has scattering in proportion to the density of states, which in doped crystals missed measurements by more, nearly always falling short, and sometimes had the wrong sign.", "The highest power factor is sought among the dopings of 10¹⁷ to 10²¹ per cm³ that give the coefficient the carriers' own sign, and leave the Fermi level within 0.5 eV of the gap.", "Doping only moves the Fermi level in the static crystal's bands, which is crude at 10²¹ per cm³. Phonon drag and polarons are left out, and whether the crystal can be so doped or so heated isn't calculated.", "The remaining notes are on the crystal's structure and ground state.", "A real form can lie above another if it is made at high pressure or temperature. DFT can also misrank two forms, as r²SCAN puts rutile above anatase, and hcp Co above bcc.", "The gap in r²SCAN is typically 20 to 30% too narrow, by our tests."], "caution": "Some of these results are doubtful; see the notes after them.", "values": {"net_doping_per_cm3": [1e+18, 1e+19, 1e+20, 1e+21], "seebeck_coefficient_microvolt_per_K": {"300 K": [692, 493, 294, 95], "600 K": [726, 527, 328, 120], "900 K": [748, 549, 350, 146]}, "seebeck_coefficient_with_scattering_by_density_of_states_microvolt_per_K": {"300 K": [678, 479, 281, 84], "600 K": [716, 517, 318, 110], "900 K": [736, 538, 339, 132]}, "seebeck_coefficient_by_axis_microvolt_per_K": {"best conducting": {"300 K": [693, 494, 296, 96], "600 K": [725, 526, 327, 118], "900 K": [743, 545, 346, 139]}, "second": {"300 K": [675, 476, 277, 67], "600 K": [734, 535, 337, 148], "900 K": [809, 611, 414, 232]}, "third": {"300 K": [null, null, null, null], "600 K": [null, null, null, null], "900 K": [null, null, null, null]}}, "conductivity_over_relaxation_time_1e18_per_ohm_m_s": {"300 K": [0.0089, 0.089, 0.88, 7.6], "600 K": [0.0063, 0.063, 0.62, 5.2], "900 K": [0.0044, 0.044, 0.43, 3.6]}, "conductivity_over_relaxation_time_by_axis_1e18_per_ohm_m_s": {"best conducting": {"300 K": [0.025, 0.25, 2.5, 21], "600 K": [0.018, 0.18, 1.8, 15], "900 K": [0.012, 0.12, 1.2, 10]}, "second": {"300 K": [0.0014, 0.014, 0.13, 0.99], "600 K": [0.00088, 0.0088, 0.086, 0.69], "900 K": [0.00071, 0.0071, 0.07, 0.64]}, "third": {"300 K": [null, null, null, null], "600 K": [null, null, null, null], "900 K": [null, null, null, null]}}, "fermi_level_below_the_valence_band_top_eV": {"300 K": [-0.16, -0.1, -0.04, 0.05], "600 K": [-0.36, -0.24, -0.12, 0.02], "900 K": [-0.58, -0.4, -0.22, -0.02]}, "conductivity_mass_in_electron_masses": {"300 K": [3.2, 3.2, 3.2, 3.7], "600 K": [4.4, 4.5, 4.5, 5.4], "900 K": [6.4, 6.4, 6.6, 7.8]}, "seebeck_mass_in_electron_masses": {"300 K": [4.6, 4.6, 4.5, 3.4], "600 K": [3.0, 3.0, 2.9, 2.2], "900 K": [2.4, 2.4, 2.3, 2.0]}, "highest_power_factor_over_relaxation_time_1e10_W_per_m_K2_s": {"300 K": 10, "600 K": 9.9, "900 K": 8.7}, "doping_at_that_power_factor_per_cm3": {"300 K": 4e+20, "600 K": 4e+20, "900 K": 5e+20}, "seebeck_coefficient_at_that_power_factor_microvolt_per_K": {"300 K": 185, "600 K": 199, "900 K": 202}, "gap_of_these_bands_eV": 6.19}, "structure": {"cell": {"a": 6.944, "b": 6.957, "c": 9.705, "alpha": 69.54, "beta": 83.24, "gamma": 75.49}, "sites": [["Sr", "2i", 0.0789, 0.4124, 0.3373], ["Sr", "2i", 0.2402, 0.251, 0.9976], ["Sr", "2i", 0.4127, 0.7704, 0.349], ["Si", "2i", 0.0445, 0.0179, 0.7044], ["Si", "2i", 0.2691, 0.7698, 0.9786], ["Si", "2i", 0.3849, 0.6636, 0.7071], ["O", "2i", 0.0318, 0.7413, 0.3943], ["O", "2i", 0.1335, 0.6034, 0.0554], ["O", "2i", 0.1363, 0.1009, 0.2611], ["O", "2i", 0.1373, 0.9937, 0.862], ["O", "2i", 0.2342, 0.8939, 0.622], ["O", "2i", 0.2731, 0.4756, 0.7377], ["O", "2i", 0.3822, 0.8371, 0.0824], ["O", "2i", 0.4254, 0.3718, 0.4004], ["O", "2i", 0.4403, 0.6866, 0.8612]], "relaxed_in": "r²SCAN", "starting_structure": "a calculated one from the Materials Project"}, "ground_state": {"method": "r²SCAN", "program": "dft", "energy_above_hull_meV_per_atom": 16, "magnetic_order": "none"}, "notes_on_the_results": {"notes": ["The bands are r²SCAN's, corrected by a fit to HSE06's own levels at 37 k-points. Near the edges the fit misses a point that is left out of it by about 1 meV, on average.", "The bands have a gap of 6.19 eV, against a gap of 5.15 eV in r²SCAN with spin–orbit coupling.", "Within 0.3 eV of their top, the valence bands have maxima at Γ (one valley), at the zone-boundary point k = (0, 0.5, 0.5) (one valley, 0.24 eV lower) and at a point near k = (−0.28, 0.27, 0.31) (2 valleys, 0.29 eV lower). Here k is in the reciprocal axes of the conventional cell. Valleys with a barrier of under 15 meV between them count as one. Where two bands cross, the interpolation can make the crossing look like a valley.", "The sums count the calculated bands' states within 1.2 eV of the band edges, with BoltzTraP2's limit on the Fermi function's argument (fd._FD_XMAX) set to 60. For the second set, our script finds the mean squared velocity at each energy in bins of 0.005 meV, on up to eight randomly shifted k-meshes.", "BoltzTraP2 interpolated the bands from 506 k-points that symmetry leaves distinct, and misses further points near the edges by about 1 meV. The crystal's lattice planes lie up to 9.1 Å apart, so each k-point near a band edge was put on a line of 12 across the zone, at right angles to those planes. As a check, the sums were repeated with lines of half as many, and with a Fourier series that is smoother from one line to the next, each time with other random shifts. That changes the given tables of Seebeck coefficients and conductivities by 2% or less, with a coefficient's size taken as at least 86 μV/K and at most 500. The values along an axis are null wherever it conducts under 2% as well as the best, since the fit's errors of a few meV can exceed the bands' own dispersion along it.", "The values without an axis are for grains of all orientations side by side. In so low a symmetry the axes are the conductivity's principal ones, which are found anew at each doping and temperature. It can conduct under 5% as well along the second and along the third as it does at best, so the coefficient there is of little use.", "The remaining notes are on the crystal's structure and ground state.", "The crystal lies 16 meV per atom above another structure of this formula, a measured one (COD 2006166) in space group C2/c."]}, "run_times": {"this_property": ["r²SCAN+SOC single point with band energies, 9 runs (30 atoms, 24 k-points): from 24 s (bands at 7 k-points) to 5.0 min (bands at 73 k-points) on 16 vCPUs, summing to 19 min.", "Gaussian-process model of a hybrid's correction to the bands, 3 runs: 1 to 2 s each on 4 vCPUs (Intel Xeon), summing to 4 s.", "HSE06+SOC single point with band energies, 4 runs (30 atoms, 12 k-points, light settings): from 1.7 min (bands at 6 k-points) to 2.1 min (bands at 9 k-points) on 32 vCPUs (AMD EPYC), summing to 7.5 min.", "BoltzTraP2, band interpolation and Boltzmann transport, 3 runs (30 atoms, 18 bands): from 26 s (506 irreducible k-points) to 28 s (254 irreducible k-points) on 4 vCPUs (AMD EPYC), summing to 82 s.", "BoltzTraP2, band interpolation and search for valleys (30 atoms, 18 bands, 146 irreducible k-points): 3 s on 4 vCPUs (AMD EPYC).", "Together these used 9.3 vCPU-hours."]}}